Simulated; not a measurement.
{"formula": "Zn4OF6", "space_group": "P4_2/nmc", "property": "Seebeck coefficient against doping and temperature", "of": {"carriers": "electrons"}, "method": {"name": "Boltzmann equation at a constant relaxation time, on HSE06's bands with spin–orbit coupling, as our own script fitted them to its levels and r²SCAN's", "program": "The DFT code and BoltzTraP2 26.3.1", "known_error": "In our only tests with gaps over 1 eV in r²SCAN, on three oxides and TiCoSb, whose gaps reach 2.2 eV, it fell short of all 14 measured coefficients, typically by a third."}, "notes": ["BoltzTraP2 interpolated the bands from 102 k-points that symmetry leaves distinct, and misses further points near the edges by about 2 meV.", "Each mass is that of one parabolic band with as many electrons and the same conductivity or Seebeck coefficient.", "The values without an axis are for grains of all orientations side by side.", "While one sign of carrier conducts, the coefficient depends on how the relaxation time changes with energy, and not on its length. The second set of values has scattering in proportion to the density of states, which in doped crystals missed measurements by more, nearly always falling short, and sometimes had the wrong sign.", "The highest power factor is sought among the dopings of 10¹⁷ to 10²¹ per cm³ that give the coefficient the carriers' own sign, and leave the Fermi level within 0.5 eV of the gap.", "Doping only moves the Fermi level in the static crystal's bands, which is crude at 10²¹ per cm³. Phonon drag and polarons are left out, and whether the crystal can be so doped or so heated isn't calculated.", "The remaining notes are on the crystal's structure and ground state.", "The gap of a halide in r²SCAN is typically 25 to 35% too narrow, by our tests."], "caution": "Some of these results are doubtful; see the notes after them.", "values": {"net_doping_per_cm3": [1e+18, 1e+19, 1e+20, 1e+21], "seebeck_coefficient_microvolt_per_K": {"300 K": [-378, -190, -57, null], "600 K": [-468, -273, -106, null], "900 K": [-521, -325, -145, null]}, "seebeck_coefficient_with_scattering_by_density_of_states_microvolt_per_K": {"300 K": [-330, -149, -37, null], "600 K": [-420, -228, -74, null], "900 K": [-473, -278, -106, null]}, "seebeck_coefficient_by_axis_microvolt_per_K": {"a": {"300 K": [-378, -190, -57, null], "600 K": [-468, -274, -106, null], "900 K": [-521, -325, -145, null]}, "c": {"300 K": [-378, -190, -56, null], "600 K": [-468, -273, -106, null], "900 K": [-521, -325, -145, null]}}, "conductivity_over_relaxation_time_1e18_per_ohm_m_s": {"300 K": [0.068, 0.68, 6.6, null], "600 K": [0.067, 0.67, 6.5, null], "900 K": [0.066, 0.66, 6.4, null]}, "conductivity_over_relaxation_time_by_axis_1e18_per_ohm_m_s": {"a": {"300 K": [0.069, 0.69, 6.7, null], "600 K": [0.068, 0.68, 6.6, null], "900 K": [0.067, 0.67, 6.5, null]}, "c": {"300 K": [0.066, 0.66, 6.3, null], "600 K": [0.065, 0.65, 6.3, null], "900 K": [0.063, 0.63, 6.2, null]}}, "fermi_level_above_the_conduction_band_bottom_eV": {"300 K": [-0.05, 0.02, 0.19, null], "600 K": [-0.15, -0.02, 0.17, null], "900 K": [-0.27, -0.09, 0.15, null]}, "conductivity_mass_in_electron_masses": {"300 K": [0.41, 0.41, 0.43, null], "600 K": [0.42, 0.42, 0.43, null], "900 K": [0.43, 0.43, 0.44, null]}, "seebeck_mass_in_electron_masses": {"300 K": [0.41, 0.41, 0.41, null], "600 K": [0.41, 0.41, 0.42, null], "900 K": [0.41, 0.41, 0.42, null]}, "highest_power_factor_over_relaxation_time_1e10_W_per_m_K2_s": {"300 K": 2.7, "600 K": 7.5, "900 K": 13}, "doping_at_that_power_factor_per_cm3": {"300 K": 2e+19, "600 K": 7e+19, "900 K": 1e+20}, "seebeck_coefficient_at_that_power_factor_microvolt_per_K": {"300 K": -128, "600 K": -132, "900 K": -135}, "gap_of_these_bands_eV": 5.17}, "structure": {"origin_choice": 2, "cell": {"a": 6.864, "c": 5.067}, "sites": [["Zn", "8g", 0.25, 0.5067, 0.0523], ["O", "2a", 0.75, 0.25, 0.75], ["F", "4d", 0.25, 0.25, 0.3989], ["F", "8f", 0.5427, 0.4573, 0.25]], "relaxed_in": "r²SCAN", "starting_structure": "a guess, made by putting other elements into another crystal's structure, and relaxing or resizing it with learned potentials"}, "ground_state": {"method": "r²SCAN", "program": "dft", "energy_above_hull_meV_per_atom": 41, "magnetic_order": "none"}, "notes_on_the_results": {"notes": ["The bands are r²SCAN's, corrected by a fit to HSE06's own levels at 37 k-points. Near the edges the fit misses a point that is left out of it by about 5 meV, on average.", "The bands have a gap of 5.17 eV, against a gap of 3.56 eV in r²SCAN with spin–orbit coupling.", "Within 0.3 eV of their bottom, the conduction bands have minima at Γ (one valley). Near the valence band's top the fit misses one of HSE06's own levels by 30 meV.", "A null Seebeck coefficient at one doping is where the Fermi level would lie over 0.5 eV beyond the gap, which wasn't calculated.", "The remaining notes are on the crystal's structure and ground state.", "Learned potentials relaxed some other structures of this formula and put them higher, and DFT didn't calculate them, so one may still be lower."]}, "run_times": {"this_property": ["r²SCAN+SOC single point with band energies, 6 runs (22 atoms, 48 k-points): from 15 s (bands at 5 k-points) to 36 s (bands at 43 k-points) on 16 vCPUs (Intel Xeon), summing to 2.5 min.", "Gaussian-process model of a hybrid's correction to the bands, 3 runs: 1 to 2 s each on 4 vCPUs (AMD EPYC), summing to 5 s.", "HSE06+SOC single point with band energies, 3 runs (22 atoms, 16 k-points, light settings): from 1.9 min to 2.1 min (both of those: bands at 9 k-points) on 32 vCPUs (Intel Xeon), summing to 6.1 min.", "BoltzTraP2, band interpolation and Boltzmann transport (22 atoms, 10 bands, 102 irreducible k-points): 5 s on 4 vCPUs (AMD EPYC).", "BoltzTraP2, band interpolation and search for valleys (22 atoms, 10 bands, 102 irreducible k-points): 3 s on 4 vCPUs (AMD EPYC).", "Together these used 3.9 vCPU-hours."]}}